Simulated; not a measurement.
{"formula": "SrZrO3", "space_group": "Pm-3m", "property": "surface energy and band edges", "of": {"face": "(2 1 0)", "terminations": ["ZrO2, with SrO at 0.93 Å beneath it as cut", "SrO, with ZrO2 at 0.93 Å beneath it as cut"]}, "method": {"name": "r²SCAN on a slab, with HSE06 for the band edges that are marked so", "program": "dft", "known_error": "In our tests on ten faces, ionisation energies were on average 0.4 eV off in HSE06 and 0.8 in r²SCAN, and up to 1.1 and 1.7 too low (MgO), and seven faces' affinities 0.3 and 0.4 eV off on average, and up to 0.9 and 1.2; the surface energy is untested."}, "notes": ["The band edges are the crystal's own, and leave out the face's states in the gap, which either side may hold.", "The cut breaks 26.0 Sr–O (2.93 Å) and 7.8 Zr–O (2.07 Å) bonds per nm², for the two new faces together.", "The slab's two sides differ, so its energy and stress are their means, and any pair of numbers is in the order of the terminations.", "The slab is bare and stoichiometric. A learned potential (PET-OMat) chose its cut and starting positions, from which r²SCAN relaxed it, with its middle held. A reconstruction may have been missed.", "The remaining notes are on the crystal's structure and ground state.", "The gap in r²SCAN is typically 20 to 30% too narrow, by our tests."], "caution": "Some of these results are doubtful; see the notes after them.", "values": {"mean_surface_energy_J_per_m2": 1.3, "ionisation_energy_eV": [5.46, 4.3], "electron_affinity_eV": [1.56, 0.4], "ionisation_energy_hse06_eV": [6.07, 4.9], "electron_affinity_hse06_eV": [1.21, 0.03], "filled_surface_states_above_valence_top_eV": 0.28, "empty_surface_states_below_conduction_bottom_eV": 0.72, "mean_tensile_surface_stress_averaged_over_directions_N_per_m": 2.0, "outer_atoms_move_out_from_slab_middle_A": [{"O": {"least": -0.32, "greatest": 0.3}, "Zr": -0.14}, {"Sr": -0.47, "O": -0.11}]}, "structure": {"cell": {"a": 4.147}, "sites": [["Sr", "1a", 0, 0, 0], ["Zr", "1b", 0.5, 0.5, 0.5], ["O", "3c", 0, 0.5, 0.5]], "relaxed_in": "r²SCAN", "starting_structure": "a calculated one from the Materials Project", "slab": {"atoms": 45, "thickness_A": 16.7, "surface_cell": {"a": 4.15, "b": 9.27, "gamma": 90.0}}}, "ground_state": {"method": "r²SCAN", "program": "dft", "energy_above_hull_meV_per_atom": 51, "magnetic_order": "none"}, "notes_on_the_results": {"notes": ["Relaxing moves Sr atoms by up to 1.1 Å, so the values are of a face that has rearranged, and may no longer end as it was cut.", "The lowest of the face's empty states lies only 1.11 eV under the lower of the two vacuum levels. If it's on that side, it may reach well outside the face.", "The surface stress isn't converged with thickness: a thinner slab gives 1.7 N/m.", "Another cut of this face, which the learned potential puts about as low or lower, wasn't calculated to the end or failed a check.", "The remaining notes are on the crystal's structure and ground state.", "The crystal lies 51 meV per atom above another structure of this formula, a measured one (COD 1528398) in space group Pnma."]}, "run_times": {"this_property": ["The learned potential PET-OMat, first guess at the structure, which DFT may not use (5 atoms): 10 s on 4 vCPUs (AMD EPYC).", "The learned potential PET-OMat, screening and relaxations of candidate slabs, 3 runs (at most 128 atoms): from 1.7 min (1 face) to 2.9 min (7 faces) on 16 vCPUs, summing to 6.6 min.", "r²SCAN single point, 15 runs: from 6 s (5 atoms, 150 k-points) to 66 s (35 atoms, 20 k-points, cell with vacuum) on 4 vCPUs (AMD EPYC), summing to 6.0 min.", "r²SCAN single point, 9 runs (cell with vacuum): from 16 s (30 atoms, 15 k-points) to 57 s (90 atoms, 9 k-points) on 16 vCPUs (AMD EPYC), summing to 4.3 min.", "r²SCAN relaxation in a fixed cell (20 atoms, 16 k-points, cell with vacuum, 6 steps): 23 s on 4 vCPUs (AMD EPYC).", "r²SCAN relaxation in a fixed cell, 11 runs (cell with vacuum): from 14 s (30 atoms, 16 k-points, 6 steps) to 1.7 min (90 atoms, 4 k-points, 9 steps) on 16 vCPUs (AMD EPYC), summing to 7.3 min.", "r²SCAN single point with band energies, 6 runs (cell with vacuum): from 18 s (30 atoms, 25 k-points, bands at 23 k-points) to 2.0 min (90 atoms, 9 k-points, bands at 14 k-points) on 16 vCPUs (AMD EPYC), summing to 6.3 min.", "r²SCAN single point with band energies (5 atoms, 5×5×5 k-mesh, bands at 1 k-point): 4 s on 4 vCPUs (AMD EPYC).", "HSE06 single point with band energies (5 atoms, 5×5×5 k-mesh, bands at 1 k-point): 8 s on 16 vCPUs (AMD EPYC).", "HSE06 single point, 4 runs (cell with vacuum): from 33 s (20 atoms, 9 k-points) to 93 min (60 atoms, 4 k-points) on 16 vCPUs (AMD EPYC), summing to 99 min.", "Together these used 33 vCPU-hours.", "These runs were for 6 cuts of its faces together."]}}